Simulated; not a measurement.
{"formula": "YSc2Ir", "space_group": "Cmcm", "property": "Bader charges", "method": {"name": "r²SCAN, with Bader's analysis of the density", "program": "our DFT code", "known_error": "In our tests on over 100 crystals, our DFT code's and VASP's mean charges of an element differed by 0.01 e in the median, and by about 0.3 e at most, in perchlorates, where our DFT code's match a calculation with all the electrons."}, "notes": ["A Bader charge is not an oxidation state: in a salt it's usually smaller, and in an alloy it also counts how the atoms share the space.", "Our own script averages the atoms' charges, and gives any maximum of the density on a bond between two like atoms of a non-metal or metalloid to those atoms.", "Electrons between the atoms, as in an electride, count as an atom's unless the density has a maximum there.", "The values leave out spin–orbit coupling."], "caution": "The crystal's structure or ground state is in some doubt; see the notes after the results.", "values": {"mean_charges_e": {"Y": 1.22, "Sc": 0.98, "Ir": -3.18}, "mean_basin_volumes_Å3": {"Y": 20.8, "Sc": 17.2, "Ir": 37.8}}, "structure": {"cell": {"a": 3.823, "b": 11.601, "c": 8.373}, "sites": [["Y", "4c", 0, 0.0625, 0.25], ["Sc", "8f", 0, 0.3518, 0.0632], ["Ir", "4c", 0, 0.7563, 0.25]], "relaxed_in": "r²SCAN", "starting_structure": "a calculated one from the Alexandria database"}, "ground_state": {"method": "r²SCAN", "program": "our DFT code", "energy_above_hull_meV_per_atom": 61, "magnetic_order": "ferromagnetic", "kind_of_order_is_decided_in_this_method": false}, "notes_on_the_results": {"notes": ["The remaining notes are on the crystal's structure and ground state.", "The magnetic order is undecided, since a rougher run with opposed spins, which are slight within the atomic spheres, ended near or below parallel spins and wasn't followed up. DFT often gives a metal weak moments that the real one lacks, so this one's may not be real."]}, "run_times": {"this_property": ["Our DFT code, r²SCAN single point with Bader charges (8 atoms, 432 k-points, spin-polarised): 42 s on 16 vCPUs (Intel Xeon)."]}}